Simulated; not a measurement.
{"formula": "Y3Co3Al", "space_group": "Cmcm", "property": "electric field gradients and quadrupole couplings", "method": {"name": "r²SCAN", "program": "dft", "known_error": "In our tests on 74 crystals, none a known magnet or with a U, 83 quadrupole couplings lay typically 10% from the measured ones, but small ones can be far off, and in four salts with nearly degenerate d orbitals Fe's Mössbauer splittings were mostly 1.6 to 3 times too large."}, "notes": ["The gradients are for atoms at rest. Vzz is the tensor's principal value of largest size. A coupling is the size of eQVzz/h, for the isotope's tabulated quadrupole moment Q (Stone, IAEA, INDC(NDS)-0833, 2021). A site's number counts its element's sites in the structure's order.", "The gradients are those of the magnetic state, whose order, uneven filling of the orbitals or slight distortion can give a site a gradient or an asymmetry that the structure's symmetry forbids. Where it makes a site's atoms differ, the largest is given. An NQR line leaves out the hyperfine field of that order, which would split it.", "The remaining notes are on the crystal's structure and ground state.", "r²SCAN puts the magnetic metals Cr, Fe and Co too low in energy beside many of their compounds, so one that has been made can seem unstable, most of all where that element is among its competing phases.", "r²SCAN can give a metal moments that are too large, or that the real one lacks, and can choose the wrong order."], "values": {"sites": {"Y1": {"Vzz_1e21_V_per_m2": -3.18, "asymmetry": 0.71}, "Y2": {"Vzz_1e21_V_per_m2": 8.1, "asymmetry": 0.77}, "Co1": {"Vzz_1e21_V_per_m2": -2.46, "asymmetry": 0.04, "isotope": "59Co", "quadrupole_coupling_size_MHz": 25.0, "highest_NQR_line_MHz": 5.35}, "Co2": {"Vzz_1e21_V_per_m2": -3.24, "asymmetry": 0.36, "isotope": "59Co", "quadrupole_coupling_size_MHz": 32.9, "highest_NQR_line_MHz": 6.96}, "Al": {"Vzz_1e21_V_per_m2": 2.59, "asymmetry": 0.79, "Vzz_axis": "at 89° to its shortest bond (to Co)", "isotope": "27Al", "quadrupole_coupling_size_MHz": 9.17, "highest_NQR_line_MHz": 2.51}}}, "structure": {"cell": {"a": 4.238, "b": 10.191, "c": 12.651}, "sites": [["Y", "4c", 0, -0.012, 0.25], ["Y", "8f", 0, 0.2765, 0.1062], ["Co", "4c", 0, 0.6689, 0.25], ["Co", "8f", 0, 0.4325, 0.5864], ["Al", "4a", 0, 0, 0]], "relaxed_in": "r²SCAN", "starting_structure": "a calculated one from the Alexandria database"}, "ground_state": {"method": "r²SCAN", "program": "dft", "energy_above_hull_meV_per_atom": 7, "magnetic_order": "ferromagnetic"}, "notes_on_the_results": {"notes": ["By Löwdin's projections, Al's p orbital along the axis of Vzz holds 0.88 electrons, and the two across it 0.91 each on average. These counts move charge from anions to cations, so they compare only between sites with like neighbours, and to about 0.03 electron. In our tests an imbalance of under 0.2 electron followed the gradient poorly.", "At Y1, Y2, Co1 and Co2, a coarser mesh of k-points may change the gradient by up to a quarter, or by 0.04 × 10²¹ V/m² where it is small."]}, "run_times": {"this_property": ["r²SCAN single point with electric field gradients, 2 runs (14 atoms, spin-polarised): 47 s (324 k-points) and 92 s (768 k-points) on 16 vCPUs (AMD EPYC).", "r²SCAN single point (14 atoms, 384 k-points, spin-polarised): 47 s on 16 vCPUs (AMD EPYC).", "Together these used 50 vCPU-minutes."]}}